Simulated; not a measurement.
{"formula": "KAuC2", "space_group": "P4/mmm", "property": "band gap", "method": {"name": "HSE06, without phonons or spin–orbit coupling, but for the values that name the coupling", "program": "dft", "known_error": "In our tests on 150 semiconductors to which it gave 1 to 4 eV, HSE06 missed the measured gap by 0.3 eV on average, and was up to about 1 eV too narrow in ionic ones."}, "notes": ["The change that spin–orbit coupling makes to the gap is from HSE06 made self-consistent with it.", "In our tests on 16 gaps under 4 eV, HSE06 with the coupling was 0.2 eV narrower than measured on average, and it can be 1 eV narrower in an ionic crystal."], "values": {"band_gap_eV": 2.77, "gap_type": "indirect", "valence_top_at": "Z", "conduction_bottom_at": "R", "least_direct_gap_eV": 2.95, "least_direct_gap_at": "R", "band_gap_with_spin_orbit_eV": 2.55, "least_direct_gap_with_spin_orbit_eV": 2.81}, "structure": {"cell": {"a": 4.251, "c": 5.193}, "sites": [["K", "1a", 0, 0, 0], ["Au", "1d", 0.5, 0.5, 0.5], ["C", "2h", 0.5, 0.5, 0.1193]], "relaxed_in": "r²SCAN", "starting_structure": "a calculated one from the Materials Project"}, "ground_state": {"method": "r²SCAN", "program": "dft", "energy_above_hull_meV_per_atom": 310, "band_gap_eV": 2.04, "band_gap_with_spin_orbit_eV": 1.81, "magnetic_order": "none"}, "run_times": {"this_property": ["HSE06 single point with band energies, 3 runs (4 atoms): from 6 s (108 k-points, bands at 1 k-point) to 8 s (108 k-points, bands at 2 k-points) on 16 vCPUs (AMD EPYC), summing to 20 s.", "HSE06+SOC single point with band energies (4 atoms, 54 k-points, bands at 2 k-points): 24 s on 16 vCPUs (AMD EPYC).", "Together these used 12 vCPU-minutes."]}}